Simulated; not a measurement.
{"formula": "TmIrSn", "space_group": "P-62m", "property": "barrier to an atom's migration", "of": {"atom": "Tm", "mechanism": "vacancy", "path": "the easiest that leads in all three directions"}, "method": {"name": "r²SCAN in a supercell, on paths from nudged elastic bands in the learned potential PET-OMat", "program": "Our DFT code, with UPET 0.3.1 and ASE 3.30 for the paths", "known_error": ""}, "notes": ["The barrier is the least energy, above the lowest form of one isolated vacancy, at which the hops that were found join into one network in three directions. The energy to make the vacancy, its binding to other defects, and zero-point motion are left out.", "The supercell has 54 atoms and repeats every 10.7 Å, with the crystal's lattice held. The vacancy is neutral, since the crystal is a metal.", "The potential's own figures and the size corrections come from structures that the learned potential PET-OMat relaxed and DFT didn't. The potential was trained on PBE.", "Only hops between Tm's own sites were tried, though in an alloy a path through another element's may be lower.", "Each energy has its own size correction, for the strain between the defect and its periodic copies, which the potential finds in a cell of 324 atoms.", "The search follows a limited number of forms and hops, and can miss a lower path.", "Fixed settings of the search for hops, unless a run says otherwise: BFGS relaxes the defect's forms to 0.015 eV/Å or for 150 steps, whichever comes first. Each hop is first relaxed halfway along, in up to 5 of the roomiest ways past the atoms in between. Only hops that may bear on a barrier, and a few more, get a band, by one of those ways. Another way gets one only if its middle lies below that band's top, so a lower way can be missed. A band starts with 5 to 9 images between its ends, and has springs of 1 eV/Å² and the improved tangent. FIRE moves it to 0.3 eV/Å or for 25 steps, and then, with its top image climbing and looser limits for the others, to 0.04 eV/Å or for 80 steps. A band that passes a resting place is split there. A top image that hasn't settled is then moved on its own, by BFGS. A hop is given up if its ends relax to other places, if over 0.12 eV/Å is left on its top image, or if an atom jumps over 2.2 Å between images. In a larger cell BFGS relaxes each form and saddle to 0.01 eV/Å or for 110 steps, with a saddle kept from moving along its unstable mode, or along its band if none is found. It counts as lost there if its fastest atom's distance to one of its 4 nearest neighbours changes by over 0.3 Å. Any band still running 120 minutes into the search is stopped, and so is any relaxation at 180 minutes.", "Fixed settings of the denser bands in PET-OMat: up to 12 hops that still have no saddle, and may decide the easiest path or the barrier that was asked for, get such bands from two starts, and keep the lower. Those have 7 to 35 images between their ends, whatever number the run has set, and springs of 5 eV/Å². FIRE moves them whole for up to 250 steps, and only then do their top images climb, by BFGS. They are given up 220 minutes into the search, and in this potential the search's other two limits on time are 180 minutes longer than usual.", "Fixed settings of DFT's correction of a hop: it takes up to 10 quasi-Newton steps, which start from the potential's force constants and move no atom over 0.2 Å. They end once the next is predicted to change the energy by under 0.02 eV, or 0.06 after the last that is allowed, and that change is added. A saddle whose first forces reach 0.15 eV/Å (rms) is also tested by a step off it, if any step is left.", "The values leave out spin–orbit coupling.", "The remaining notes are on the crystal's structure and ground state.", "Tm is calculated as trivalent, with its 4f electrons held in the core, so their moment and levels are left out. Its PAW file is pslibrary's, regenerated with an added f projector that was set by agreement with VASP.", "The ground state's values with spin–orbit coupling are our DFT code's without it, plus the changes that VASP finds in r²SCAN, since our DFT code can't add it with our PAW files that hold 4f electrons in the core."], "caution": "The crystal's structure or ground state is in some doubt; see the notes after the results.", "values": {"barrier_in_all_three_directions_eV": 3.02, "hops_calculated_in_DFT": [{"between": "two Tm sites", "length_Å": 3.92, "direction": "along ⟨2 −1 0⟩", "saddle_above_the_lowest_form_eV": 2.41}, {"between": "two Tm sites", "length_Å": 3.83, "direction": "along c", "saddle_above_the_lowest_form_eV": 3.02}], "neighbours_of_the_moving_atom": {"at_the_limiting_saddle": "4 Ir at 2.66 to 3.11 Å and 3 Sn at 2.81 to 2.93 Å", "nearest_other_atom_there": "Sn at 4.24 Å", "nearest_Ir_there_had_they_not_moved": "2.39 to 3.32 Å", "nearest_Ir_when_it_is_on_its_lattice_site": "5 at 2.97 to 3.01 Å"}, "size_correction_in_the_barrier_eV": 0.15, "by_the_learned_potential_alone": {"barrier_in_all_three_directions_eV": 3.4, "energies_along_the_limiting_hop_without_size_correction_eV": [0.0, 0.23, 1.06, 2.44, 3.24, 2.72, 1.33, 0.28, 0.0], "limiting_hop_bows_by_Å": 0.3}}, "structure": {"cell": {"a": 7.446, "c": 3.827}, "sites": [["Tm", "3f", 0.4037, 0, 0], ["Ir", "1a", 0, 0, 0], ["Ir", "2d", "1/3", "2/3", 0.5], ["Sn", "3g", 0.737, 0, 0.5]], "relaxed_in": "r²SCAN", "starting_structure": "a calculated one from the Materials Project"}, "ground_state": {"method": "r²SCAN", "program": "our DFT code", "energy_above_hull_meV_per_atom": 0, "magnetic_order_without_4f_moments": "none"}, "notes_on_the_results": {"notes": ["On the potential's vacancy and saddle, r²SCAN found forces of 0.11 eV/Å (rms). Relaxing them in r²SCAN moved atoms by up to 0.11 Å. That took 2 steps for the vacancy and 1 step for the saddle.", "The easiest path, which crosses the crystal in the ab plane, takes 2.41 eV, by a calculation that rests partly on structures which only the potential relaxed.", "The potential's own barrier is rough, as any over 3 eV is, since a potential learns few cells that are so squeezed. To the potential this lattice is squeezed, with a mean pressure of 2.8 GPa, which can shift its own values.", "In the supercell the potential has 2.66 eV for the saddle that limits its own easiest path, and on the same structures, with no atom moved, a second potential, MACE-MPA-0, has 2.45 eV.", "The remaining notes are on the crystal's structure and ground state.", "Learned potentials relaxed some other structures of this formula and put them higher, and DFT didn't calculate them, so one may still be lower."]}, "run_times": {"this_property": ["The learned potential PET-OMat, relaxations and nudged elastic bands for a vacancy's hops, then single points of the smaller cell in MACE-MPA-0 (53 atoms, at least 2 paths, minima and saddles relaxed again with 323 atoms): 91 s on 16 vCPUs (AMD EPYC).", "The learned potential PET-OMat, finite-difference Hessian to precondition DFT's steps, 3 runs (53 atoms): 28 to 52 s each on 4 vCPUs (AMD EPYC), summing to 2.1 min.", "Our DFT code, r²SCAN single point, 8 runs (53 atoms, 50 k-points): 1.9 to 3.3 min each on 16 vCPUs (Intel Xeon), summing to 19 min.", "Together these used 5.7 vCPU-hours."]}}